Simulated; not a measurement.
{"formula": "Na3CaIn3Cl8", "space_group": "R-3m", "property": "relaxed structure and formation energy", "method": {"name": "r²SCAN+rVV10", "program": "dft"}, "notes": ["A learned potential took the relaxation's first steps, and DFT finished it. No distortion of lower symmetry was looked for, except any that an order of spins or orbitals brings, so the crystal may be unstable against one.", "The hull is built from a list of measured and predicted phases of these elements, in the same method. Most of those were relaxed by a learned potential and then loosely by DFT, which in a few left the potential's cell as it was.", "A label such as Cl1 counts that element's sites, in the structure's order.", "The formation energy is relative to bcc Na, fcc Ca, fcc In and Cl₂ molecules.", "Our list of phases has no other structure of this formula, so none was compared.", "The gap of a halide in r²SCAN+rVV10 is typically 25 to 35% too narrow, by our tests."], "values": {"formation_energy_eV_per_atom": -1.773, "energy_above_hull_meV_per_atom": 51, "cohesive_energy_eV_per_atom": 3.38, "band_gap_eV": 2.57, "gap_is_direct": false, "least_direct_gap_eV": 3.01, "density_g_per_cm3": 2.96, "volume_Å3_per_atom": 27.61, "magnetic_order": "none", "dimensions_of_bonding": 3, "is_polar": false, "nearest_neighbours_Å": {"Ca–Cl": 2.73, "Na–Cl": 2.78, "In–Cl": 3.16}, "neighbours": {"Na": "6 Cl (2 at 2.78 and 4 at 2.80 Å) [NaCl₆ octahedron, angles 85 to 95°]", "Ca": "6 Cl at 2.73 Å [CaCl₆ octahedron]", "In": "6 Cl (4 at 3.16 and 2 at 3.17 Å) [InCl₆ octahedron, angles 76 to 104°]", "Cl1": "3 Na at 2.78 Å and 3 In at 3.17 Å", "Cl2": "1 Ca at 2.73 Å, 2 Na at 2.80 Å and 2 In at 3.16 Å"}, "lowest_mixture_of_other_formulas": [{"formula": "NaCl", "space_group": "Fm-3m", "share_of_atoms": 0.4, "formation_energy_eV_per_atom": -2.147, "structure_is_from": "the Materials Project"}, {"formula": "In7Cl9", "space_group": "Pa-3", "share_of_atoms": 0.356, "formation_energy_eV_per_atom": -1.137, "structure_is_from": "the Materials Project"}, {"formula": "CaCl2", "space_group": "Pbca", "share_of_atoms": 0.2, "formation_energy_eV_per_atom": -2.808, "structure_is_by_analogy": true}, {"formula": "In", "share_of_atoms": 0.044}], "energy_above_that_mixture_meV_per_atom": 51}, "structure": {"cell": {"a": 8.026, "c": 22.272}, "sites": [["Na", "9d", 0.5, 0, 0.5], ["Ca", "3b", 0, 0, 0.5], ["In", "9e", 0.5, 0, 0], ["Cl", "6c", 0, 0, 0.2359], ["Cl", "18h", 0.1623, 0.8377, 0.5688]], "relaxed_in": "r²SCAN+rVV10", "before_relaxation": {"source": "a calculated one from the Alexandria database", "space_group": "R-3m", "cell": {"a": 8.301, "c": 22.322}, "sites": [["Na", "9d", 0.5, 0, 0.5], ["Ca", "3b", 0, 0, 0.5], ["In", "9e", 0.5, 0, 0], ["Cl", "6c", 0, 0, 0.2368], ["Cl", "18h", 0.1594, 0.8406, 0.5685]]}}, "notes_on_the_results": {"notes": ["Through its 6 Cl, Na shares edges with 4 Na, 2 Ca and 4 In, and corners with 6 In. Through its 6 Cl, Ca shares edges with 6 Na and 6 In. Through its 6 Cl, In shares edges with 4 Na, 2 Ca and 4 In, and corners with 6 Na.", "The CaCl₂ in the mixture lies 10 meV per atom below a measured form, which is in space group Pnnm (COD 1011280).", "No moments survive from a start with parallel spins.", "The band gap is indirect, from the zone-boundary point k = (0, 0, 1.5) to Γ. The least direct gap lies at the zone-boundary point k = (0, 0, 1.5). Here k is in the reciprocal axes of the conventional cell."], "on_the_method": {"known_error": "On compounds with a large volume per atom in our tests, it missed measured formation enthalpies by 0.06 eV per atom and volumes by 1.7% on average. Its competing phases and elements may have used any of our builds. Put on one zero, their energies agreed within 0.13 meV per atom in nine of ten, but about one magnetic run in fifty ended in another state."}}, "run_times": {"relaxation_and_ground_state": ["The learned potential PET-MAD, first guess at the structure, which DFT may not use (15 atoms): 9 s on 4 vCPUs (Intel Xeon).", "r²SCAN+rVV10 single point (15 atoms, 25 k-points, spin-polarised): 12 s on 4 vCPUs (Intel Xeon).", "r²SCAN+rVV10 relaxation, 2 runs (15 atoms): 6 s (25 k-points, 5 steps) and 8 s (100 k-points, 2 steps) on 16 vCPUs (Intel Xeon).", "r²SCAN+rVV10 single point with band energies (15 atoms, 25 k-points, bands at 35 k-points): 7 s on 16 vCPUs (Intel Xeon).", "r²SCAN+rVV10 single point with band energies (15 atoms, 25 k-points, bands at 13 k-points): 22 s on 4 vCPUs (Intel Xeon).", "Together these used 8.5 vCPU-minutes."]}}